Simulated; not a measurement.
{"material": "amorphous Sn₃₈Ga₃₂In₃₀ oxide", "family": "amorphous oxide semiconductors", "design": {"base": "Sn", "second": "In", "second_percent": 30, "third": "Ga", "third_percent": 32, "fourth": null, "fourth_percent": 0}, "nominal_atomic_percent": {"Ga": 11.9, "In": 11.15, "O": 62.83, "Sn": 14.13}, "method": "One cell of this glass, which learned potentials quenched from the melt and DFT then relaxed. One cell's values scatter about the glass's. Springs kept the hot anions from pairing. So fast a quench leaves more disorder than a real glass has, and the composition may really crystallise or unmix. VASP then calculated the cells in r²SCAN+rVV10 at one k-point, without spin. A cell counts as relaxed if no force is over 0.15 eV/Å. A learned potential proposes how the ions follow a strain or a field, and directions in which it slides are pinned. That can leave one cell's modulus a fifth too high. The moduli are Voigt's averages, an upper bound. Neighbours are counted within 1.32 times the cation's usual distance to its three nearest anions, and their means are over the cations. The mean bond length averages each kind of bond's median. The formation energy is from the elements' crystals and molecules, whose runs had their own cutoff and k-meshes, with no correction. The electrons' responses are plain r²SCAN's. ε∞ is from our DFT code, by perturbation theory on a 3×3×3 mesh, with the cells as VASP had relaxed them. The ions' part of κ is VASP's, with Born charges from a finite field at one k-point. The spectrum is VASP's, of independent electrons on a 3×3×3 mesh, with the empty bands raised by HSE06's shift. Tauc's line is fitted where α is 30,000 to 200,000 per cm, and no gap is given where it ends well below the cells' lowest transitions. The index is at 633 nm, from our DFT code's ε∞, with that spectrum's dispersion.", "check_against_measurements": {"summary": "Against measurements on dense films and bulk glasses of oxides and oxynitrides, this method's mean error, and its root-mean-square error in a change, were: density 1% low and 5% (45 cases); Young's modulus 18% low and 21% (29 cases); index 1% high and 3% (34 cases); dielectric constant κ 3% low and 37% (76 cases); Tauc gap 13% low and 23% (31 cases, and 1 with no value). Over amorphous materials of all sorts, they were 1% high and 2% for 50 bond lengths, and 1% high and 13% for 53 coordination numbers. No formation energy or thermal conductivity was compared. Those cases had ε∞ from VASP's finite field at one k-point, so the index and κ with our DFT code's ε∞ haven't been compared with measurements.", "properties": {"density": {"bar": "met", "least_change_taken_as_resolved": "12%"}, "Young's modulus": {"bar": "missed, with an error in a change of 21% (23% among films), against a bar of 11% and 64% for predicting no change", "least_change_taken_as_resolved": "26%"}, "refractive index": {"bar": "missed, with an error in a change of 4.1% among films, against a bar of 3.5% and 19% for predicting no change", "least_change_taken_as_resolved": "7%"}, "dielectric constant κ": {"bar": "missed, with an error in a change of 37% (45% among films), against a bar of 15% and 90% for predicting no change", "least_change_taken_as_resolved": "57%"}, "mean bond length": {"bar": "missed, with an error in a change of 2.7% among films, against a bar of 2% and 22% for predicting no change", "least_change_taken_as_resolved": "4%"}, "mean coordination number": {"bar": "missed, with an error in a change of 13% (15% among films), against a bar of 10% and 69% for predicting no change", "least_change_taken_as_resolved": "17%"}}}, "atoms_in_the_cell": {"Ga": 12, "In": 12, "O": 64, "Sn": 14}, "density_g_per_cm3": 6.262, "youngs_modulus_gpa": 102.132, "mean_coordination": 5.5, "mean_bond_length_angstrom": 2.054, "formation_energy_ev_per_atom": -1.819, "static_dielectric_constant": 13.836, "refractive_index": 2.087, "bulk_modulus_gpa": 83.511, "shear_modulus_gpa": 39.397, "electronic_dielectric_constant": 4.152, "hse06_gap_between_levels_at_gamma_ev": 2.525, "failures": [], "structure_from_the_learned_potential": {"cubic_cell_side_angstrom": 10.917, "positions_angstrom": {"Ga": [[5.139, 7.158, 5.294], [3.082, 2.138, 7.08], [4.515, 4.085, 5.0], [5.434, 0.271, 0.909], [7.238, 8.325, 7.376], [0.885, 3.503, 8.611], [9.514, 2.917, 2.369], [7.493, 5.01, 1.581], [1.263, 3.254, 4.183], [4.958, 7.389, 8.557], [3.133, 5.418, 7.698], [2.485, 8.655, 6.974]], "In": [[0.473, 9.072, 4.871], [6.532, 8.225, 0.502], [0.448, 10.888, 8.18], [6.887, 1.838, 3.752], [2.828, 9.452, 10.423], [0.781, 0.435, 1.603], [2.893, 1.916, 10.375], [4.154, 6.074, 0.329], [5.563, 3.672, 8.192], [0.2, 8.417, 1.186], [0.724, 5.207, 0.354], [8.517, 2.45, 8.787]], "O": [[8.587, 6.905, 7.566], [7.676, 8.997, 2.377], [9.621, 0.733, 9.233], [10.086, 3.56, 8.003], [1.551, 0.355, 10.599], [1.451, 5.31, 8.311], [8.62, 0.656, 4.034], [4.51, 5.481, 9.037], [5.422, 9.136, 7.738], [2.118, 9.509, 1.539], [4.417, 0.101, 10.171], [6.941, 0.772, 1.883], [4.241, 7.913, 10.22], [8.099, 4.537, 10.831], [4.858, 8.827, 4.636], [10.666, 9.892, 2.955], [7.807, 3.508, 2.665], [6.113, 4.045, 6.095], [4.177, 1.737, 1.192], [6.029, 6.824, 6.905], [6.553, 1.871, 8.907], [9.163, 4.859, 5.341], [0.994, 5.212, 4.29], [2.967, 3.867, 3.687], [10.334, 9.044, 8.749], [1.057, 2.998, 6.003], [6.145, 6.159, 0.999], [5.271, 3.019, 3.626], [3.788, 2.857, 8.821], [4.056, 0.021, 3.433], [0.57, 6.644, 2.056], [2.141, 9.63, 8.474], [6.673, 7.408, 9.311], [9.788, 1.388, 1.497], [10.402, 10.505, 6.184], [1.212, 3.354, 10.4], [2.112, 7.992, 3.946], [5.043, 9.446, 1.443], [1.575, 1.772, 8.154], [10.322, 2.858, 4.033], [8.511, 6.284, 2.533], [7.537, 4.527, 8.252], [8.621, 7.87, 10.709], [4.361, 0.654, 7.366], [6.92, 10.212, 10.401], [10.262, 5.869, 9.687], [3.883, 7.14, 2.203], [8.55, 1.897, 6.582], [9.931, 7.525, 4.391], [7.778, 8.93, 5.586], [4.04, 5.877, 4.667], [10.45, 4.377, 1.894], [3.523, 1.745, 5.263], [3.55, 7.187, 7.238], [7.779, 10.131, 7.888], [2.517, 9.966, 5.724], [2.643, 5.053, 1.252], [9.874, 9.982, 0.6], [1.629, 1.809, 2.891], [6.806, 6.44, 4.605], [0.871, 7.746, 6.754], [3.571, 3.998, 6.638], [1.294, 7.589, 10.396], [6.373, 0.5, 5.397]], "Sn": [[0.33, 7.239, 8.611], [2.528, 6.026, 3.195], [8.244, 6.102, 9.571], [3.628, 8.999, 2.89], [5.775, 10.908, 8.67], [4.42, 10.779, 5.484], [8.764, 10.693, 2.219], [10.21, 5.728, 3.45], [8.835, 9.814, 9.784], [3.609, 1.983, 3.102], [8.021, 7.819, 3.895], [7.541, 5.469, 6.365], [8.378, 10.871, 5.949], [10.005, 3.123, 6.0]]}}, "structure_relaxed_by_dft": {"cubic_cell_side_angstrom": 10.912, "positions_angstrom": {"Ga": [[5.12, 7.163, 5.312], [3.078, 2.134, 7.074], [4.526, 4.076, 4.989], [5.436, 0.269, 0.908], [7.254, 8.32, 7.38], [0.887, 3.505, 8.594], [9.511, 2.917, 2.371], [7.487, 4.998, 1.576], [1.263, 3.245, 4.196], [4.962, 7.392, 8.548], [3.131, 5.423, 7.68], [2.49, 8.659, 6.962]], "In": [[0.466, 9.062, 4.871], [6.536, 8.224, 0.51], [0.446, 10.88, 8.173], [6.891, 1.835, 3.759], [2.823, 9.452, 10.421], [0.784, 0.427, 1.609], [2.884, 1.915, 10.371], [4.14, 6.082, 0.321], [5.558, 3.664, 8.19], [0.194, 8.405, 1.178], [0.726, 5.206, 0.354], [8.513, 2.453, 8.819]], "O": [[8.616, 6.901, 7.566], [7.666, 8.992, 2.375], [9.622, 0.734, 9.234], [10.067, 3.56, 8.008], [1.546, 0.354, 10.598], [1.44, 5.322, 8.288], [8.619, 0.643, 4.042], [4.507, 5.49, 9.029], [5.411, 9.138, 7.719], [2.11, 9.494, 1.544], [4.408, 0.103, 10.161], [6.949, 0.776, 1.88], [4.23, 7.914, 10.206], [8.115, 4.513, 10.823], [4.861, 8.834, 4.634], [10.648, 9.877, 2.96], [7.792, 3.502, 2.671], [6.126, 4.027, 6.088], [4.178, 1.738, 1.188], [6.045, 6.817, 6.91], [6.547, 1.868, 8.908], [9.164, 4.856, 5.347], [0.991, 5.209, 4.289], [2.966, 3.865, 3.682], [10.325, 9.039, 8.741], [1.056, 3.011, 6.028], [6.143, 6.149, 0.973], [5.274, 3.011, 3.609], [3.786, 2.863, 8.829], [4.061, 0.025, 3.422], [0.576, 6.646, 2.064], [2.146, 9.63, 8.467], [6.689, 7.433, 9.303], [9.792, 1.383, 1.503], [10.395, 10.501, 6.187], [1.217, 3.359, 10.391], [2.119, 7.985, 3.951], [5.039, 9.436, 1.442], [1.575, 1.758, 8.154], [10.312, 2.838, 4.046], [8.497, 6.282, 2.535], [7.519, 4.538, 8.257], [8.629, 7.861, 10.719], [4.366, 0.661, 7.356], [6.912, 10.212, 10.402], [10.253, 5.862, 9.689], [3.895, 7.135, 2.205], [8.543, 1.887, 6.598], [9.918, 7.53, 4.384], [7.776, 8.928, 5.582], [4.039, 5.87, 4.667], [10.443, 4.384, 1.89], [3.509, 1.741, 5.249], [3.571, 7.185, 7.184], [7.772, 10.136, 7.89], [2.511, 9.979, 5.71], [2.639, 5.056, 1.257], [9.864, 9.977, 0.599], [1.627, 1.808, 2.885], [6.796, 6.435, 4.606], [0.868, 7.747, 6.739], [3.579, 3.991, 6.63], [1.292, 7.586, 10.376], [6.367, 0.501, 5.396]], "Sn": [[0.311, 7.23, 8.592], [2.533, 6.023, 3.199], [8.24, 6.096, 9.576], [3.624, 8.996, 2.889], [5.77, 10.903, 8.667], [4.422, 10.774, 5.477], [8.762, 10.686, 2.226], [10.206, 5.736, 3.446], [8.831, 9.815, 9.781], [3.605, 1.984, 3.097], [8.006, 7.814, 3.894], [7.543, 5.463, 6.367], [8.374, 10.866, 5.956], [9.992, 3.117, 6.01]]}}, "run_times": ["melt and quench on the learned potential PET-MAD-S 1.6, 6 runs (97 to 102 atoms): 6,411 to 10,142 s each on 4 vCPUs (AMD EPYC).", "r²SCAN response to a field in our DFT code, 4 runs (97 to 102 atoms): 24 to 35 s each on one H100."]}